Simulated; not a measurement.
{"formula": "Tl2YGaCl6", "space_group": "R-3", "property": "spin–orbit splittings at the band edges", "method": {"name": "r²SCAN with spin–orbit coupling", "program": "dft", "known_error": "In our tests on 11 semiconductors with no atom heavier than tellurium, r²SCAN's split-off energies were typically 5% under the measured ones (in Carrier and Wei, arXiv:cond-mat/0403409), while its gaps are usually too narrow, and its spin splittings have had only one test against measurement (Sakano et al., arXiv:1205.3005)."}, "notes": ["The bands, and so the gap, were made self-consistent with spin–orbit coupling, with no atom moved.", "The crystal has an inversion, which with time reversal keeps every level twofold, so no band's spins are split.", "Coordinates of k are in the reciprocal axes of the conventional cell.", "The remaining notes are on the crystal's structure and ground state.", "The gap of a halide in r²SCAN+rVV10 is typically 25 to 35% too narrow, by our tests.", "With spin–orbit coupling a gap in r²SCAN+rVV10 is usually too narrow, so it needn't be nearer the real one than the gap without."], "caution": "The crystal's structure or ground state is in some doubt; see the notes after the results.", "structure": {"cell": {"a": 7.837, "c": 16.806}, "sites": [["Tl", "6c", 0, 0, 0.2478], ["Y", "3a", 0, 0, 0], ["Ga", "3b", 0, 0, 0.5], ["Cl", "18f", 0.0375, 0.4215, 0.7565]], "relaxed_in": "r²SCAN+rVV10", "starting_structure": "a calculated one from the Alexandria database"}, "values": {"r²SCAN_gap_without_the_coupling_eV": 3.12, "r²SCAN_gap_with_the_coupling_eV": 2.96, "valence_top_at": "zone-boundary point k = (0, 0, 1.5)", "conduction_bottom_at": "zone-boundary point k = (0, 0, 1.5)", "valence_spin_splitting_meV": 0, "valence_spin_splitting_coefficient_α_eV_Å": 0, "conduction_spin_splitting_meV": 0, "conduction_spin_splitting_coefficient_α_eV_Å": 0}, "ground_state": {"method": "r²SCAN+rVV10", "program": "dft", "energy_above_hull_meV_per_atom": 90, "magnetic_order": "none"}, "notes_on_the_results": {"notes": ["Without the coupling, neither edge is a threefold level that lies clear of the other bands, so no split-off energy is given.", "The remaining notes are on the crystal's structure and ground state.", "The crystal's relaxation moved far from the starting structure.", "The crystal's relaxation began in space group R3 with 10 atoms in the primitive cell, and ended within 0.03 Å of the higher symmetry of space group R-3."]}, "run_times": {"this_property": ["r²SCAN single point, 2 runs (10 atoms): 11 s (50 k-points) and 19 s (5×5×5 k-mesh) on 4 vCPUs (Intel Xeon).", "r²SCAN single point with band energies, 2 runs (10 atoms, 50 k-points): 19 s (bands at 25 k-points) and 28 s (bands at 47 k-points) on 4 vCPUs (Intel Xeon).", "r²SCAN+SOC single point with band energies (10 atoms, 50 k-points, with a search for the band edges over many further k-points): 11 s on 16 vCPUs (Intel Xeon).", "Together these used 8.1 vCPU-minutes."]}}